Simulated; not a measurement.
{"formula": "YSF", "space_group": "P4/nmm", "property": "orbital make-up of the electronic states", "method": {"name": "r²SCAN, with Löwdin's projections of the states", "program": "our DFT code", "known_error": "In our tests on 61 crystals, our DFT code and VASP agreed within 0.05 eV on a centre and 1 point on a share nine times in ten, but another choice of orbitals often changes a share by 10 to 60% of itself, and typically moves a centre by 0.1 eV, or by 0.3 for an early metal's d and 0.7 for a metal's p."}, "notes": ["Our DFT code projects the states on free atoms' orbitals, made orthogonal by Löwdin's method, and our own script averages over energy, so counts and shares are approximate.", "A shell's centre is the mean energy of the middle 80% of its filled states, over all its element's atoms, and its marks are the means around their 10% and 90% points. Its count includes its share of the bonds, so a formally empty shell has one too.", "What a shell has below the lowest energy that is counted, as in the 2s bands of N, O and F, is left out, so its count can be short.", "Energies are from the valence-band top, and states are counted down to −12 eV. A shell may have gaps between its marks, so its centre is a mean and needn't be a level. Weight in a distant band can pull a mark far out, and the centre too.", "The shares of the highest filled and the lowest empty state are means over any states that are degenerate with them. Those within 0.3 eV can differ, since a flatter band nearby can outweigh that state.", "The rest of the states lies in shells that aren't named, such as most elements' outer s, or in no orbital, as between the atoms. Most metals' empty p shells aren't projected on, so their neighbours' counts and shares take in part of that weight.", "The d shell of Y is wide enough to take in part of the neighbours' states, so its weight in the filled states can be too high.", "The remaining notes are on the crystal's structure and ground state.", "The gap in r²SCAN is typically 20 to 30% too narrow, by our tests."], "caution": "The crystal's structure or ground state is in some doubt; see the notes after the results.", "structure": {"origin_choice": 2, "cell": {"a": 3.777, "c": 6.82}, "sites": [["Y", "2c", 0.25, 0.25, 0.227], ["S", "2c", 0.25, 0.25, 0.6457], ["F", "2a", 0.75, 0.25, 0]], "relaxed_in": "r²SCAN", "starting_structure": "a calculated one from the Materials Project"}, "values": {"filled_shells": {"Y 4d": {"electrons_per_atom": 1.5, "centre_eV": -3.83, "lower_mark_eV": -10.4, "upper_mark_eV": -0.9}, "S 3p": {"electrons_per_atom": 4.7, "centre_eV": -1.81, "lower_mark_eV": -3.3, "upper_mark_eV": -0.6}, "F 2p": {"electrons_per_atom": 5.6, "centre_eV": -5.82, "lower_mark_eV": -6.7, "upper_mark_eV": -4.6}}, "shares_within_0.3_eV_of_the_valence_band_top_percent": {"S 3p": 87, "Y 4d": 6, "F 2p": 3, "the rest": 5}, "shares_within_0.3_eV_of_the_conduction_band_bottom_percent": {"Y 4d": 88, "S 3p": 2, "the rest": 10}, "shares_of_the_highest_filled_state_percent": {"S 3p": 94, "Y 4d": 3, "F 2p": 1, "the rest": 2}, "shares_of_the_lowest_empty_state_percent": {"Y 4d": 90, "the rest": 10}}, "ground_state": {"method": "r²SCAN", "program": "our DFT code", "energy_above_hull_meV_per_atom": 0, "magnetic_order": "none"}, "notes_on_the_results": {"notes": ["The remaining notes are on the crystal's structure and ground state.", "Only estimates put some other structures of this formula higher, so one may still be lower. They rest partly on a stored DFT result in our DFT code's r²SCAN, and partly on a structure that a learned potential relaxed, and DFT didn't."]}, "run_times": {"this_property": ["Our DFT code, r²SCAN single point with density of states (6 atoms, 196 k-points, 1,800-point k-mesh for the density of states): 13 s on 4 vCPUs (Intel Xeon)."]}}